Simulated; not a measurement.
{"formula": "CmPN2", "space_group": "C2/c", "property": "band gap", "method": {"name": "HSE06, without phonons or spin–orbit coupling, but for the values that name the coupling", "program": "dft", "known_error": "We have no test on such magnets, and in our tests on four magnetic dioxides of actinides HSE06 missed the measured gap by 0.3 eV on average."}, "notes": ["HSE06's band edges were sought on its k-mesh, at points where the ground state's bands lie at or near their edges, and where its own levels pointed to a narrower gap. So a place that symmetry doesn't fix is usually taken from those bands, and is only rough.", "That is with the moments along c, and is only an estimate, since a magnet's band edges may be other states in the two methods.", "Coordinates of k are in the reciprocal axes of the conventional cell.", "The remaining notes are on the crystal's structure and ground state.", "Nearly all the compounds of Cm from which the hull is built are copies of like elements' compounds, so a missing competing phase is likelier than usual.", "r²SCAN can choose the wrong magnetic order, or give one to a crystal that really has none."], "values": {"band_gap_eV": 1.89, "gap_type": "indirect", "valence_top_at": "zone-boundary point k = (1, 0, 0)", "conduction_bottom_at": "near k = (0.26, 0, −0.49)", "least_direct_gap_eV": 2.51, "least_direct_gap_at": "near k = (0, 0.57, 0)", "band_gap_with_spin_orbit_eV": 1.85}, "structure": {"cell": {"a": 6.918, "b": 6.142, "c": 6.727, "beta": 117.04}, "sites": [["Cm", "4e", 0, 0.1504, 0.25], ["P", "4e", 0, 0.6505, 0.25], ["N", "8f", 0.1281, 0.2066, 0.6494]], "relaxed_in": "r²SCAN", "starting_structure": "a guess, made by putting other elements into another crystal's structure, with its cell estimated from like compounds, by learned potentials and a fit to DFT's volumes"}, "ground_state": {"method": "r²SCAN", "program": "dft", "energy_above_hull_meV_per_atom": 41, "band_gap_eV": 1.13, "band_gap_with_spin_orbit_eV": 1.09, "magnetic_order": "antiferromagnetic"}, "notes_on_the_results": {"notes": ["The gap with spin–orbit coupling is HSE06's, less the 0.04 eV that the coupling takes from the gap in r²SCAN on this structure."]}, "run_times": {"this_property": ["HSE06 single point with band energies (8 atoms, 63 k-points, bands at 10 k-points, spin-polarised): 3.7 min on 16 vCPUs (Intel Xeon)."]}}